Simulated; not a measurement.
{"formula": "Sr2RuO4", "space_group": "I4/mmm", "property": "relaxed structure and ground state", "method": {"name": "LAK", "program": "VASP 6.6.1", "in_general": "The crystal is relaxed with density functional theory in VASP, a plane-wave PAW code, using LAK, a meta-GGA functional, with spin. DFT starts from a learned potential's guess (PET-MAD or PET-OMat) where that lies near the starting structure, and from the starting structure too where the guess goes far. A few collinear magnetic orders are tried wherever a moment survives, and the relaxation keeps the starting symmetry unless such an order lowers it. All this is at 0 K, for perfectly ordered crystals, without zero-point energy, spin–orbit coupling, a Hubbard U or long-range dispersion forces. VASP gives the energies, forces and stresses, and our own optimiser moves the atoms and the cell, with the stress corrected for the finite cutoff.", "caveats": ["The ground state's runs didn't search the filling of the open d or f shell, so a state of lower energy, perhaps with a gap, may have been missed."]}, "notes": ["The Ru ions lie on a symmetry axis with their d level partly filled, and no run started from a Jahn–Teller distortion that alternates from ion to ion. So LAK could have missed a gap that needs such a distortion, or an order of the orbitals or charges."], "values": {"volume_Å3_per_atom": 14.17, "density_g_per_cm3": 5.7, "formation_energy_eV_per_atom": -2.394, "band_gap_eV": 0.0, "magnetic_order": "ferromagnetic", "net_spin_moment_μB_per_formula_unit": 2.0, "largest_atomic_spin_moment_μB": 1.13}, "structure": {"cell": {"a": 3.932, "c": 12.829}, "sites": [["Sr", "4e", 0, 0, 0.3537], ["Ru", "2a", 0, 0, 0], ["O", "4c", 0, 0.5, 0], ["O", "4e", 0, 0, 0.1618]], "relaxed_in": "LAK", "starting_structure": "a measured one from the Crystallography Open Database", "before_relaxation": {"space_group": "I4/mmm", "cell": {"a": 3.871, "c": 12.702}, "sites": [["Sr", "4e", 0, 0, 0.3538], ["Ru", "2a", 0, 0, 0], ["O", "4c", 0, 0.5, 0], ["O", "4e", 0, 0, 0.163]]}}, "measured": ["Measured at an unlisted temperature: a = 3.871 Å and c = 12.702 Å (Miwa et al., Journal of the European Ceramic Society, 2007; COD 1542588). The relaxed volume is 4.2% larger. In the measured cell, the relaxed fractional coordinates put every atom within 0.02 Å of its measured place."], "notes_on_the_results": {"notes": ["Relaxed Sr₂RuO₄: space group I4/mmm, 7 atoms in the primitive cell, 14.17 Å³ per atom, 5.70 g/cm³", "Neighbours: Sr has 9 O (1 at 2.46, 4 at 2.72 and 4 at 2.79 Å). Ru has 6 O (4 at 1.97 and 2 at 2.08 Å) [RuO₆ octahedron]. O1 has 2 Ru at 1.97 Å (180° apart) and 4 Sr at 2.72 Å. O2 has 1 Ru at 2.08 Å and 5 Sr (1 at 2.46 and 4 at 2.79 Å). The shortest Sr–Ru distance is 3.35 Å, Sr–Sr 3.75 Å and Ru–Ru 3.93 Å.", "Formation energy: −2.394 eV per atom, from fcc Sr (space group Fm-3m), hcp Ru (space group P6_3/mmc) and O₂ molecules.", "Magnetism: undecided, since the lowest states are too close to rank with confidence. One has opposed spins and no net moment, and the results here are for another, which is ferromagnetic, with a net moment of 2.00 μB per formula unit (μ₀M = 0.235 T). The pairs that O bridges at over 140° are Ru–O–Ru at 3.93 Å (180°). The moments within atomic spheres, whose radii are about 0.4 of each atom's shortest bond and so grow with it, are Ru 1.13, O1 0.21, O2 0.03 μB.", "This is the lowest state found from seven collinear starts. On the structure relaxed from parallel spins, rougher runs with fewer k-points give the states these energies in meV per Ru, by the share of Ru–Ru pairs that are opposed: none at 3.93 Å and all at 7.00 Å, −2.5; parallel, 0; none at 3.93 Å and half at 7.00 Å, +0.8; 1/4 at 3.93 Å and 3/4 at 7.00 Å, +18.1; all at 3.93 Å and half at 7.00 Å (0.9 μB on Ru), +171. With each relaxed and with the full k-points, the best other state lies 0.5 meV per Ru higher. The list leaves out further states, from +54 up.", "Band gap (LAK): none, so it is a metal. Its electrons could fill whole bands, but these overlap the next by at least 1.59 eV. The density of states at the Fermi level, averaged over about 0.1 eV, is 0.23 per eV per atom. Its spin polarisation is 99%, in favour of the minority spin. It is a half-metal: the majority spin has a gap of 0.52 eV, with the Fermi level 0.43 eV above the gap's lower edge."]}, "run_times": {"this_calculation": ["VASP, LAK single point, 11 runs: from 78 s (7 atoms, 147 k-points, light settings) to 22 min (28 atoms, 50 k-points, spin-polarised, light settings) on 4 vCPUs (AMD EPYC), summing to 60 min.", "VASP, LAK single point, 3 runs (spin-polarised): from 3.5 min (14 atoms, 100 k-points, light settings) to 14 min (28 atoms, 128 k-points, light settings) on 16 vCPUs, summing to 21 min.", "The learned potential PET-OMat, finite-difference Hessian to precondition DFT's relaxation, 5 runs: from 9 s (14 atoms) to 15 s (28 atoms) on 4 vCPUs (AMD EPYC), summing to 57 s.", "VASP, LAK relaxation, 4 runs (spin-polarised): from 3.3 min (7 atoms, 512 k-points, 3 steps) to 21 min (14 atoms, 128 k-points, 7 steps) on 16 vCPUs, summing to 43 min.", "VASP, LAK relaxation (28 atoms, 54 k-points, spin-polarised, 6 steps): 39 min on 32 vCPUs (AMD EPYC).", "VASP, LAK single point with band energies (7 atoms, 512 k-points, bands at 159 k-points, spin-polarised): 5.4 min on 16 vCPUs (AMD EPYC).", "Together these used 43 vCPU-hours."]}}